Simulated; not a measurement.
{"formula": "Sr5Ge2Bi", "space_group": "I4/mcm", "property": "relaxed structure and formation energy", "method": {"name": "r²SCAN", "program": "our DFT code", "known_error": "On alloys and other crystals with few anions or none in our tests, it missed measured formation enthalpies by 0.05 eV per atom and volumes by 1.5% on average. Its competing phases and elements may have used any of our builds. Put on one zero, their energies agreed within 0.13 meV per atom in nine of ten, but about one magnetic run in fifty ended in another state."}, "notes": ["A learned potential took the relaxation's first steps, and DFT finished it. No distortion of lower symmetry was looked for, except any that an order of spins or orbitals brings, so the crystal may be unstable against one.", "The values with spin–orbit coupling rest on a further run, with no atom moved and the spins started along c. All the others leave it out. In our tests on six compounds, our DFT code and VASP differed by 0.01 eV per atom on average in the coupling's effect on the formation energy.", "Without spin–orbit coupling, which lowers free atoms of Tl, Pb, Bi and Po, the cohesive energy is too high.", "A label such as Sr1 counts that element's sites, in the structure's order.", "The formation energy is relative to fcc Sr (ferromagnetic in r²SCAN, unlike the real metal; the moments lower that metal by about 8 meV per Sr atom), diamond Ge and rhombohedral Bi.", "Our list of phases has no other structure of this formula, so none was compared.", "Its gap is called direct or indirect in the zone of the magnetic cell, which is twice as large as the crystal's primitive cell and folds its bands.", "Without spin–orbit coupling, the gap in r²SCAN of a compound of Pb, Bi or Po can be far wider than the real one, as it is in PbTe and Bi₂Te₃.", "r²SCAN can choose the wrong magnetic order, or give one to a crystal that really has none."], "caution": "Some of these results are doubtful; see the notes after them.", "values": {"formation_energy_eV_per_atom": -0.835, "energy_above_hull_meV_per_atom": 0, "cohesive_energy_eV_per_atom": 3.21, "band_gap_eV": 0.31, "gap_is_direct": false, "least_direct_gap_eV": 0.45, "density_g_per_cm3": 4.79, "volume_Å3_per_atom": 34.35, "magnetic_order": "antiferromagnetic", "kind_of_order_is_decided_in_this_method": true, "net_moment_μB_per_formula_unit": 0.0, "formation_energy_with_spin_orbit_eV_per_atom": -0.825, "band_gap_with_spin_orbit_eV": 0.3, "dimensions_of_bonding": 3, "is_polar": false, "nearest_neighbours_Å": {"Ge–Ge": 2.74, "Sr–Ge": 3.26, "Sr–Bi": 3.57}, "neighbours": {"Sr1": "4 Ge at 3.35 Å, 8 Sr at 3.80 Å and 2 Bi at 3.93 Å", "Sr2": "3 Ge (2 at 3.26 and 1 at 3.35 Å), 2 Bi at 3.57 Å and 4 Sr (2 at 3.80 and 2 at 3.99 Å)", "Ge": "1 Ge at 2.74 Å and 8 Sr (4 at 3.26 and 4 at 3.35 Å)", "Bi": "10 Sr (8 at 3.57 and 2 at 3.93 Å)"}, "lowest_mixture_of_other_formulas": [{"formula": "Sr5GeBi2", "space_group": "Pnma", "share_of_atoms": 0.5, "formation_energy_eV_per_atom": -0.977, "structure_is_by_analogy": true}, {"formula": "Sr2Ge", "space_group": "Pnma", "share_of_atoms": 0.375, "formation_energy_eV_per_atom": -0.649, "structure_is_from": "the Materials Project"}, {"formula": "SrGe", "space_group": "Cmcm", "share_of_atoms": 0.125, "formation_energy_eV_per_atom": -0.721, "structure_is_from": "the Materials Project"}], "energy_above_that_mixture_meV_per_atom": -13}, "structure": {"cell": {"a": 8.363, "c": 15.716}, "sites": [["Sr", "4c", 0, 0, 0], ["Sr", "16l", 0.1687, 0.6687, 0.1388], ["Ge", "8h", 0.384, 0.884, 0], ["Bi", "4a", 0, 0, 0.25]], "relaxed_in": "r²SCAN", "before_relaxation": {"source": "a calculated one from the Alexandria database", "space_group": "I4/mcm", "cell": {"a": 8.407, "c": 15.811}, "sites": [["Sr", "4c", 0, 0, 0], ["Sr", "16l", 0.1689, 0.6689, 0.1386], ["Ge", "8h", 0.383, 0.883, 0], ["Bi", "4a", 0, 0, 0.25]]}}, "notes_on_the_results": {"notes": ["The hull is built from a list of measured and predicted phases of these elements, in the same method. Most of those were relaxed by a learned potential and then loosely by DFT, which in a few left the potential's cell as it was. Unlike the crystal, the competing phases and elements weren't searched for opposed orders of spins that no one atom holds, which could lower some of them.", "The relaxed crystal is itself among the listed phases, one from Alexandria.", "Each spin is spread over several atoms or lies between them. The spin density's absolute value adds up to 0.88 μB per formula unit, and the moments within atomic spheres, without their signs, to 0.17. The state that counts as parallel spins has a net moment of 0.98 μB per formula unit.", "Spin–orbit coupling changes the gap by at most a third, and on average narrows the direct gaps by under a third of the least one, so the bands are taken not to be inverted by it. Its band edges weren't searched for again with spin–orbit coupling, so its gap with that may be too wide."]}, "run_times": {"relaxation_and_ground_state": ["The learned potential PET-MAD, first guess at the structure, which DFT may not use (16 atoms): 17 s on 4 vCPUs (Intel Xeon).", "Our DFT code, r²SCAN single point, 25 runs: from 10 s (16 atoms, 75 k-points, light settings) to 6.6 min (16 atoms, 75 k-points, spin-polarised, light settings) on 4 vCPUs, summing to 48 min.", "Our DFT code, r²SCAN single point, 4 runs (spin-polarised): from 29 s (16 atoms, 200 k-points) to 7.8 min (32 atoms, 108 k-points) on 16 vCPUs (Intel Xeon), summing to 17 min.", "Our DFT code, r²SCAN relaxation (16 atoms, 75 k-points, spin-polarised, 5 steps): 25 s on 16 vCPUs (AMD EPYC).", "Our DFT code, r²SCAN relaxation (16 atoms, 75 k-points, 4 steps): 21 s on 4 vCPUs (AMD EPYC 9R45).", "Our DFT code, r²SCAN single point with band energies, 4 runs (32 atoms, spin-polarised): from 61 s (15 k-points, bands at 12 k-points) to 11 min (108 k-points, bands at 110 k-points) on 16 vCPUs (Intel Xeon), summing to 26 min.", "Our DFT code, r²SCAN+SOC single point with band energies (32 atoms, 15 k-points, bands at 12 k-points): 24 min on 16 vCPUs (Intel Xeon).", "Together these used 21 vCPU-hours."]}}